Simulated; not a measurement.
{"formula": "BaNb2O6", "space_group": "Pbam", "property": "vacancy", "of": {"defect": "O vacancy", "site": ["O", "4h", 0.1955, 0.5397, 0.5], "charge": 0}, "method": {"name": "r²SCAN supercell, relaxed in a fixed cell", "program": "dft", "known_error": "In 25 pure metals the vacancy's energy was 0.3 eV from the measured one on average and up to 1.1 eV off, and O's in twelve oxides 0.8 eV and up to 1.9; no alloy or metallic compound was checked, and of magnetic compounds only two oxides, whose O vacancies were 0.3 and 0.9 eV too high."}, "notes": ["It is in a supercell of 108 atoms that repeats every 12.3 Å.", "In the compound the chemical potential of O is at most its element's, and wherever it is lower, the vacancy costs less by as much.", "Only the neutral defect was calculated, though in a crystal with a gap a charged one may cost less.", "An element's sites are numbered in the order in which the structure lists them.", "The remaining notes are on the crystal's structure and ground state.", "A measured crystal that otherwise matches it is reported with a distortion to a lower symmetry, which the calculated one lacks.", "In a wide-gap oxide of Ti, V, Nb, Ta, Mo or W, the gap in r²SCAN is typically 0 to 15% below the measured edge of absorption, by our tests."], "structure": {"cell": {"a": 6.13, "b": 10.47, "c": 3.897}, "sites": [["Ba", "2a", 0, 0, 0], ["Nb", "4h", 0.0447, 0.3483, 0.5], ["O", "4g", 0.0925, 0.3483, 0], ["O", "4h", 0.1136, 0.8048, 0.5], ["O", "4h", 0.1955, 0.5397, 0.5]], "relaxed_in": "r²SCAN", "starting_structure": "a measured one from the Crystallography Open Database"}, "values": {"formation_energy_with_its_atom_put_in_its_element_eV": 5.62, "the_same_with_no_atom_moved_eV": 5.86, "element_as": "O₂ molecules", "change_of_net_moment_muB": 0.0}, "ground_state": {"method": "r²SCAN", "program": "dft", "energy_above_hull_meV_per_atom": 0, "magnetic_order": "none"}, "notes_on_the_results": {"notes": ["Of the sites that DFT relaxed, the cheapest is O3.", "Relaxing moves the nearest atoms: 2 Nb by under 0.01 Å on average.", "The crystal's gap in r²SCAN is 3.09 eV, and the vacancy leaves 2.0 electrons in it, about 2.3 eV above the valence band.", "A learned potential (PET-OMat) gave DFT its first guesses, and found no other low minimum by pushing the atoms around this vacancy. DFT also started from the undistorted crystal, and that gave the form that counts. Also relaxed: O1 from its first guess, 0.05 eV higher (its largest move is O's 0.35 Å and its highest filled level lies about 2.9 eV above the valence band); O1 from the undistorted crystal, 0.25 eV higher (its largest move is O's 0.16 Å and its highest filled level lies about 2.9 eV above the valence band); O3 from its first guess, 0.25 eV higher (its largest move is O's 0.65 Å and its highest filled level lies about 2.8 eV above the valence band); O2 from its first guess, 0.31 eV higher; O2 from the undistorted crystal, 0.77 eV higher.", "The remaining notes are on the crystal's structure and ground state.", "The crystal's relaxation began in space group P2_1/c with 18 atoms in the primitive cell, and ended within 0.03 Å of the higher symmetry of space group Pbam."]}, "run_times": {"this_property": ["The learned potential PET-OMat, relaxations of a supercell with a vacancy (107 atoms, 3 defect positions): 3.6 min on 16 vCPUs (Intel Xeon).", "r²SCAN relaxation in a fixed cell, 7 runs (6 k-points): from 4.7 min (107 atoms, 8 steps) to 17 min (107 atoms, 11 steps) on 16 vCPUs (AMD EPYC), summing to 70 min.", "r²SCAN single point, 17 runs (107 atoms): from 33 s (6 k-points) to 8.4 min (6 k-points, spin-polarised) on 16 vCPUs, summing to 66 min.", "r²SCAN single point, 2 runs (18 atoms): 5 s (36 k-points) and 9 s (96 k-points) on 4 vCPUs (AMD EPYC).", "Together these used 37 vCPU-hours.", "Its runs, timed or not, include those on the perfect crystal, but not any shared ones behind its element's energy."]}}